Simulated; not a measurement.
{"formula": "Mg4B6O13", "space_group": "I-43m", "property": "Seebeck coefficient against doping and temperature", "of": {"carriers": "electrons"}, "method": {"name": "Boltzmann equation at a constant relaxation time, on r²SCAN's bands with spin–orbit coupling", "program": "The DFT code and BoltzTraP2 26.3.1", "known_error": "In our only tests with gaps over 1 eV in r²SCAN, on three oxides and TiCoSb, whose gaps reach 2.2 eV, it fell short of all 14 measured coefficients, typically by a third."}, "notes": ["BoltzTraP2 interpolated the bands from 64 k-points that symmetry leaves distinct, and misses further points near the edges by about 2 meV.", "Each mass is that of one parabolic band with as many electrons and the same conductivity or Seebeck coefficient.", "While one sign of carrier conducts, the coefficient depends on how the relaxation time changes with energy, and not on its length. The second set of values has scattering in proportion to the density of states, which in doped crystals missed measurements by more, nearly always falling short, and sometimes had the wrong sign.", "The highest power factor is sought among the dopings of 10¹⁷ to 10²¹ per cm³ that give the coefficient the carriers' own sign, and leave the Fermi level within 0.5 eV of the gap.", "Doping only moves the Fermi level in the static crystal's bands, which is crude at 10²¹ per cm³. Phonon drag and polarons are left out, and whether the crystal can be so doped or so heated isn't calculated.", "The remaining notes are on the crystal's structure and ground state.", "The gap in r²SCAN is typically 20 to 30% too narrow, by our tests."], "values": {"net_doping_per_cm3": [1e+18, 1e+19, 1e+20, 1e+21], "seebeck_coefficient_microvolt_per_K": {"300 K": [-430, -237, -83, -20], "600 K": [-521, -325, -146, -39], "900 K": [-575, -378, -190, -56]}, "seebeck_coefficient_with_scattering_by_density_of_states_microvolt_per_K": {"300 K": [-379, -191, -53, -2], "600 K": [-469, -274, -102, -6], "900 K": [-520, -324, -140, -11]}, "conductivity_over_relaxation_time_1e18_per_ohm_m_s": {"300 K": [0.045, 0.44, 4.2, 31], "600 K": [0.043, 0.42, 4.1, 30], "900 K": [0.04, 0.4, 3.9, 29]}, "fermi_level_above_the_conduction_band_bottom_eV": {"300 K": [-0.06, 0.0, 0.12, 0.49], "600 K": [-0.18, -0.06, 0.1, 0.48], "900 K": [-0.33, -0.15, 0.07, 0.47]}, "conductivity_mass_in_electron_masses": {"300 K": [0.63, 0.63, 0.67, 0.92], "600 K": [0.66, 0.67, 0.69, 0.94], "900 K": [0.7, 0.7, 0.73, 0.98]}, "seebeck_mass_in_electron_masses": {"300 K": [0.61, 0.61, 0.62, 0.65], "600 K": [0.62, 0.62, 0.63, 0.65], "900 K": [0.63, 0.63, 0.64, 0.63]}, "highest_power_factor_over_relaxation_time_1e10_W_per_m_K2_s": {"300 K": 3.2, "600 K": 8.6, "900 K": 15}, "doping_at_that_power_factor_per_cm3": {"300 K": 4e+19, "600 K": 1e+20, "900 K": 2e+20}, "seebeck_coefficient_at_that_power_factor_microvolt_per_K": {"300 K": -130, "600 K": -135, "900 K": -144}, "gap_of_these_bands_eV": 5.57}, "structure": {"cell": {"a": 7.48}, "sites": [["Mg", "8c", 0.1552, 0.1552, 0.1552], ["B", "12d", 0.25, 0.5, 0], ["O", "2a", 0, 0, 0], ["O", "24g", 0.1408, 0.1408, 0.4164]], "relaxed_in": "r²SCAN", "starting_structure": "a guess, made by putting other elements into another crystal's structure, and relaxing or resizing it with learned potentials"}, "ground_state": {"method": "r²SCAN", "program": "dft", "energy_above_hull_meV_per_atom": 19, "magnetic_order": "none"}, "notes_on_the_results": {"notes": ["The bands have a gap of 5.57 eV, against a gap of 5.57 eV without spin–orbit coupling.", "Within 0.3 eV of their bottom, the conduction bands have minima at Γ (one valley)."]}, "run_times": {"this_property": ["r²SCAN+SOC single point with band energies, 3 runs (23 atoms, 4×4×4 k-mesh): from 6 s (bands at 8 k-points) to 23 s (bands at 80 k-points) on 16 vCPUs, summing to 44 s.", "BoltzTraP2, band interpolation and Boltzmann transport (23 atoms, 24 bands, 64 irreducible k-points): 8 s on 4 vCPUs (AMD EPYC).", "BoltzTraP2, band interpolation and search for valleys (23 atoms, 24 bands, 64 irreducible k-points): 2 s on 4 vCPUs (AMD EPYC).", "Together these used 12 vCPU-minutes."]}}